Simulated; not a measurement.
{"formula": "BaSrSi4O4N4", "space_group": "P1", "property": "relaxed structure and formation energy", "method": {"name": "r²SCAN", "program": "dft", "known_error": "On compounds other than oxides and halides in our tests, it missed measured formation enthalpies by 0.06 eV per atom and volumes by 1.6% on average. Its competing phases and elements may have used one too. Put on one zero, their energies agreed within 0.13 meV per atom in nine of ten, but about one magnetic run in fifty ended in another state."}, "notes": ["A learned potential took the relaxation's first steps, and DFT finished it. No distortion of lower symmetry was looked for, except any that an order of spins or orbitals brings, so the crystal may be unstable against one.", "The hull is built from a list of measured and predicted phases of these elements, in the same method. Most of those were relaxed by a learned potential and then loosely by DFT, which in a few left the potential's cell as it was.", "A label such as Ba1 counts that element's sites, in the structure's order.", "The gap in r²SCAN is typically 20 to 30% too narrow, by our tests."], "structure": {"cell": {"a": 7.294, "b": 7.283, "c": 7.281, "alpha": 82.16, "beta": 80.98, "gamma": 81.03}, "sites": [["Ba", "1a", 0, 0, 0], ["Ba", "1a", 0.1111, 0.9918, 0.474], ["Sr", "1a", 0.1237, 0.47, 0.9653], ["Sr", "1a", 0.9845, 0.5264, 0.5078], ["Si", "1a", 0.4462, 0.6519, 0.2044], ["Si", "1a", 0.4553, 0.1535, 0.7071], ["Si", "1a", 0.4552, 0.5555, 0.606], ["Si", "1a", 0.4639, 0.0611, 0.1043], ["Si", "1a", 0.6446, 0.878, 0.4262], ["Si", "1a", 0.656, 0.3803, 0.9258], ["Si", "1a", 0.6578, 0.7761, 0.8298], ["Si", "1a", 0.661, 0.2815, 0.3327], ["O", "1a", 0.2266, 0.668, 0.1828], ["O", "1a", 0.2336, 0.1782, 0.6967], ["O", "1a", 0.2369, 0.6387, 0.6439], ["O", "1a", 0.2502, 0.1606, 0.1336], ["O", "1a", 0.8608, 0.8371, 0.3371], ["O", "1a", 0.8718, 0.3526, 0.8314], ["O", "1a", 0.8796, 0.3053, 0.3195], ["O", "1a", 0.8802, 0.7854, 0.7993], ["N", "1a", 0.493, 0.8643, 0.2671], ["N", "1a", 0.5046, 0.3628, 0.768], ["N", "1a", 0.5114, 0.4837, 0.384], ["N", "1a", 0.5216, 0.9839, 0.8848], ["N", "1a", 0.5946, 0.1, 0.4995], ["N", "1a", 0.5939, 0.5999, 1.0015], ["N", "1a", 0.601, 0.7184, 0.6216], ["N", "1a", 0.6201, 0.2155, 0.1205]], "relaxed_in": "r²SCAN", "before_relaxation": {"source": "a calculated one from the Alexandria database", "space_group": "P1", "cell": {"a": 7.355, "b": 7.358, "c": 7.361, "alpha": 82.02, "beta": 81.8, "gamma": 81.41}, "sites": [["Ba", "1a", 0, 0, 0], ["Ba", "1a", 0.1274, 0.9889, 0.4684], ["Sr", "1a", 0.1395, 0.4677, 0.9583], ["Sr", "1a", 0.9828, 0.5262, 0.5096], ["Si", "1a", 0.454, 0.6503, 0.2], ["Si", "1a", 0.4626, 0.1512, 0.7051], ["Si", "1a", 0.463, 0.5527, 0.601], ["Si", "1a", 0.4727, 0.0589, 0.1], ["Si", "1a", 0.6503, 0.878, 0.4255], ["Si", "1a", 0.6629, 0.3803, 0.9251], ["Si", "1a", 0.6651, 0.7744, 0.8281], ["Si", "1a", 0.6667, 0.2797, 0.3328], ["O", "1a", 0.2344, 0.6663, 0.176], ["O", "1a", 0.2401, 0.1729, 0.6985], ["O", "1a", 0.2441, 0.6319, 0.6363], ["O", "1a", 0.2589, 0.1563, 0.1269], ["O", "1a", 0.8669, 0.8388, 0.3414], ["O", "1a", 0.8789, 0.354, 0.8352], ["O", "1a", 0.8854, 0.2997, 0.3275], ["O", "1a", 0.8879, 0.7813, 0.7994], ["N", "1a", 0.5023, 0.8621, 0.2623], ["N", "1a", 0.5142, 0.3608, 0.7634], ["N", "1a", 0.5212, 0.4833, 0.38], ["N", "1a", 0.5344, 0.9833, 0.8819], ["N", "1a", 0.5946, 0.0992, 0.4966], ["N", "1a", 0.5986, 0.5991, 0.9983], ["N", "1a", 0.6054, 0.7185, 0.6199], ["N", "1a", 0.6265, 0.2158, 0.1194]]}}, "values": {"formation_energy_eV_per_atom": -2.289, "energy_above_hull_meV_per_atom": 2, "cohesive_energy_eV_per_atom": 6.08, "band_gap_eV": 4.91, "gap_is_direct": true, "least_direct_gap_eV": 4.91, "density_g_per_cm3": 4.05, "volume_Å3_per_atom": 13.39, "magnetic_order": "none", "dimensions_of_bonding": 3, "is_polar": true, "nearest_neighbours_Å": {"Si–O": 1.61, "Si–N": 1.73, "Sr–O": 2.51, "Ba–O": 2.59}, "neighbours": {"Ba1 and Ba2": "6 O at 2.59 to 3.05 Å and 1 N at 3.02 to 3.03 Å [1 more O at 3.31 to 3.36 Å]", "Sr1": "7 O (4 at 2.52 to 2.57 and 3 at 2.92 to 3.11 Å) and 1 N at 2.96 Å", "Sr2": "7 O at 2.51 to 3.17 Å and 1 N at 2.97 Å", "Si1, Si2, Si3, Si4, Si5, Si6, Si7 and Si8": "1 O at 1.61 to 1.62 Å and 3 N at 1.73 to 1.77 Å [SiON₃ tetrahedron, angles 104 to 114°]", "O1 and O7": "1 Si at 1.62 Å, 2 Sr (1 at 2.53 to 2.55 and 1 at 2.89 to 3.11 Å) and 1 Ba at 2.83 to 2.99 Å", "O2": "1 Si at 1.61 Å, 2 Ba at 2.59 and 2.86 Å and 2 Sr at 3.02 and 3.17 Å", "O3 and O6": "1 Si at 1.61 Å, 2 Sr at 2.51 to 2.59 Å and 1 Ba at 2.78 Å", "O4 and O5": "1 Si at 1.61 Å, 1 Sr at 2.53 to 2.54 Å and 2 Ba at 2.67 to 2.73 Å", "O8": "1 Si at 1.61 Å, 2 Ba at 2.61 and 3.05 Å and 2 Sr at 2.92 and 2.96 Å", "N1 and N8": "3 Si at 1.74 to 1.77 Å and 1 Ba at 3.02 to 3.03 Å", "N2 and N7": "3 Si at 1.73 to 1.75 Å and 1 Sr at 2.96 to 2.97 Å", "N3, N4, N5 and N6": "3 Si at 1.73 to 1.74 Å"}, "shortest_distances_of_other_pairs_Å": {"Si–Si": 2.87, "Sr–Si": 3.33, "Ba–Si": 3.46, "Sr–Sr": 3.59, "Ba–Sr": 3.62, "Ba–Ba": 3.66}, "lowest_mixture_of_other_formulas": [{"formula": "BaSi6ON8", "space_group": "Imm2", "share_of_atoms": 0.49, "formation_energy_eV_per_atom": -1.545, "structure_is_from": "the Materials Project"}, {"formula": "Ba3Si6O9N4", "space_group": "P3", "share_of_atoms": 0.225, "formation_energy_eV_per_atom": -2.638, "structure_is_from": "the Materials Project"}, {"formula": "Sr2SiO4", "space_group": "P2_1/c", "share_of_atoms": 0.214, "formation_energy_eV_per_atom": -3.296, "structure_is_from": "the Materials Project"}, {"formula": "BaSrSiO4", "space_group": "P2_12_12_1", "share_of_atoms": 0.071, "formation_energy_eV_per_atom": -3.295, "structure_is_by_analogy": true}], "energy_above_that_mixture_meV_per_atom": 2}, "notes_on_the_results": {"notes": ["Through its 6 O and 1 N, each Ba shares a face with 1 Sr, edges with 2 Ba, 3 Sr and 1 Si, and corners with 1 Sr and 7 Si. Through its 7 O and 1 N, each Sr shares faces with 1 Ba and 1 Sr, edges with 3 Ba, 1 Sr and 2 Si, and corners with 1 Ba and 6 Si. Through its 1 O and 3 N, each Si shares edges with 0 to 1 Ba and 0 to 1 Sr, and corners with 0 to 3 Ba, 0 to 3 Sr and 6 Si (Si–N–Si 112 to 127°).", "The formation energy is relative to bcc Ba, fcc Sr (ferromagnetic in r²SCAN, unlike the real metal; the moments lower that metal by about 8 meV per Sr atom), diamond Si, O₂ molecules and N₂ molecules.", "No moments survive from a start with parallel spins.", "The band gap is direct, at Γ."]}, "run_times": {"relaxation_and_ground_state": ["The learned potential PET-MAD, first guess at the structure, which DFT may not use (28 atoms): 30 s on 4 vCPUs (AMD EPYC).", "r²SCAN single point, 2 runs (28 atoms): 25 s (36 k-points, spin-polarised) and 30 s (120 k-points) on 16 vCPUs (AMD EPYC).", "r²SCAN relaxation (28 atoms, 36 k-points, 5 steps): 18 s on 16 vCPUs (AMD EPYC).", "r²SCAN single point with band energies, 2 runs (28 atoms, 36 k-points): 12 s (bands at 7 k-points) and 38 s (bands at 130 k-points) on 16 vCPUs (AMD EPYC).", "Together these used 35 vCPU-minutes."]}}